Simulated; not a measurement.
{"formula": "Rh5CuAl4", "space_group": "P4/mmm", "property": "plasma frequency and Fermi velocity", "method": {"name": "r²SCAN", "program": "The DFT code and BoltzTraP2 26.3.1", "known_error": "In our tests on 28 metals, its plasma frequencies missed the measured ones by 13% in the median and were mostly too high, most of all in the magnets Fe and FeSn, at 1.7 and 2.6 times the measured."}, "notes": ["BoltzTraP2 interpolated the bands from 156 irreducible k-points. The sums over the Fermi surface are at 300 K, without spin–orbit coupling. The plasma frequency is Drude's, unscreened. All electrons are taken to have one mean free path λ, which isn't calculated. Correlations that make electrons heavier are left out."], "values": {"plasma_frequency_eV": 4.01, "rms_fermi_velocity_1e5_m_per_s": 5.33, "resistivity_times_mean_free_path_1e-16_ohm_m2": 17.6, "lowest_plasma_frequency_eV": 2.89, "highest_plasma_frequency_eV": 4.46, "resistivity_times_mean_free_path_along_best_axis_1e-16_ohm_m2": 14.3, "resistivity_times_mean_free_path_along_worst_axis_1e-16_ohm_m2": 33.2}, "structure": {"cell": {"a": 2.972, "c": 14.828}, "sites": [["Rh", "1a", 0, 0, 0], ["Rh", "2g", 0, 0, 0.1993], ["Rh", "2g", 0, 0, 0.3979], ["Cu", "1d", 0.5, 0.5, 0.5], ["Al", "2h", 0.5, 0.5, 0.1017], ["Al", "2h", 0.5, 0.5, 0.3058]], "relaxed_in": "r²SCAN", "starting_structure": "a calculated one from the Open Quantum Materials Database"}, "ground_state": {"method": "r²SCAN", "program": "dft", "energy_above_hull_meV_per_atom": 26, "magnetic_order": "none"}, "notes_on_the_results": {"notes": ["The plasma frequency is 4.46 eV in the ab plane and 2.89 along c, with a root mean square of 4.01. On their own k-mesh, these sums have 0.28 states per eV and atom at the Fermi level.", "The resistivity times λ is 14.3 × 10⁻¹⁶ Ω m² in the ab plane and 33.2 along c, with a harmonic mean of 17.6."]}, "run_times": {"this_property": ["r²SCAN single point with band energies (10 atoms, 507 k-points, bands at 77 k-points): 21 s on 4 vCPUs (AMD EPYC).", "r²SCAN single point with band energies, 2 runs (10 atoms, 507 k-points): 8 s (bands at 156 k-points) and 11 s (bands at 320 k-points) on 16 vCPUs (AMD EPYC).", "BoltzTraP2, band interpolation and Boltzmann transport, 2 runs (10 atoms, 12 bands): 6 s (77 irreducible k-points) and 6 s (156 irreducible k-points) on 4 vCPUs (AMD EPYC).", "Together these used 7.3 vCPU-minutes."]}}